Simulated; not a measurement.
{"title": "A matched pair for the selective deposition of HfO₂: HfCl₄, with BuSH as the inhibitor, on CoSi₂(111) and on SiO₂", "precursor": "HfCl₄ [hafnium tetrachloride]", "inhibitor": "BuSH [butanethiol]", "series": ["Selective deposition: HfCl₄ [hafnium tetrachloride], after BuSH [butanethiol], on two surfaces. The first is each member in turn, and the second is amorphous SiO₂ with 4.1 OH per nm²"], "method": "Plane-wave PAW DFT, on periodic slabs. Learned potentials quenched any glass and proposed the poses and paths, and r²SCAN+rVV10 refined the lowest, so it gives the structures, bond lengths and charges. The other functionals' energies are single points on those structures, with hybrids only where the slab has a gap. A lower pose or path may exist, and only a few sorts of first reaction were searched. On a layer those were up to three sorts at what is left of the surface, and one attack on the inhibitor.", "known_errors": "Such calculations failed our test of whether they predict a measured selectivity. A kinetic rule, which we fixed beforehand, turned their energies into a call of growth on one surface, on the other, or with no selectivity. It was right for 22 of 50 published cases (44%), where always saying “no selectivity” is right for 25. Of the 25 selective cases it got 6 and had 3 backwards, and it called 9 of the other 25 selective. Where all the functionals agreed it was right for 19 of 38. On 24 further cases it got 11, as does that same guess. This tests the slabs, the energies and that rule together, and says nothing of any one energy's accuracy. The simpler comparisons of rates that are given here weren't tested themselves, and neither they nor the methods' agreement should be read as a forecast of whether or where a film grows. Each surface is one small, ideal patch, which is taken to stay as it is. A rate is that of the most reactive site that was found, however scarce, so a face with few such sites can seem as reactive as one with many. Steps, grain boundaries, dirt, later reactions, the precursor's decomposition in the gas and the growth of nuclei are left out, so a ratio of first steps' rates isn't a film's selectivity. This method's transition states missed our check against measurements: r²SCAN+rVV10 put 18 of 19, mostly of small molecules on silicon and metals, lower against the gas than experiments do, and was off by 0.38 eV on average (76% of their mean size, or 3.7 decades in a rate at 250 °C), and rev-vdW-DF2 by 0.30 eV (59%). A second check judged r²SCAN+rVV10's mean errors by pass marks that we fixed beforehand. Its measurements are mostly of small molecules, and its desorptions mostly of weakly bound ones, near 200 K. The 55 free-energy barriers to desorption from metals were 22% off, mostly too high, which passes, but is no better than guessing one value for all (rev-vdW-DF2 was 30% off, mostly too low, and misses). Without Au and Ag r²SCAN+rVV10's error is 32%, which would miss. The 31 on bare oxides and graphite were 18% off, which passes (rev-vdW-DF2 was 29% off, and misses). The 20 prefactors of desorption were 1.5 decades off, mostly too high, which only just passes, but is no better than guessing one value for all. The 16 free-energy barriers to a first reaction on metals were 26% off, mostly too low, which misses (rev-vdW-DF2 was 26% off, mostly too low, and misses). The 14 free-energy barriers to a layer's decomposition on metals were 51% off, mostly too high, which misses, and is no better than guessing one value for all (rev-vdW-DF2 was 50% off, and misses). The worst was four times too high, in a perfect layer that left its fragments no free site, and 3 more layers gave no value. The 10 chances that a precursor reacts at a collision were 4.2 decades off, too high in 8, which misses, and is no better than guessing one value for all (rev-vdW-DF2 was 4.0 decades off, too high in 8, and misses). About half of those references are our estimates from the dose that saturates a face, whereas the calculation is for its best site. The 12 chances that H₂ or CH₄ reacts at a collision with a metal were 1.6 decades off, too high in 12, which passes (rev-vdW-DF2 was 1.0 decades off, too high in 10, and passes). The 43 full layers' densities were 27% off, which misses. On metals the outcome was right for 42 of 43 molecules that react on heating, and 18 of 27 that leave whole, which misses. Another 5 of its slowest cases hadn't ended. No rate was checked for a precursor of Mo, Ru or Hf, on a native oxide, or for any precursor on a layer. The SiO₂ slab isn't in its lowest form. The values here count from the slab as it was prepared, unless they say otherwise.", "definitions": "Energies are electronic ones, in eV, with no zero-point term. A binding energy, a top and a reaction energy count from the surface and the molecule apart, and are negative where they lie lower. A reaction's top is its highest saddle, or what stands in for one, and its products may lie higher still. Its barrier is that top above the whole molecule's bound state, as it's given. No barrier was searched between that state and the gas or a path's start, so the desorption barrier is taken as the binding's size. A reaction's values are those of the site where its path was followed, and its product may lie lower at another. A table of the fastest reaction's rates takes each method's own fastest at each temperature. But on a layer each reaction's way in from the gas was followed too, and gives the top where it's the harder step. A layer's loss counts from the intact layer, with any co-reactant apart. It's that of one of the better-held molecules, so a weaker one may go sooner, and the last ones later. A method that has no value for it is given r²SCAN+rVV10's in the fates. Those and the uptakes are a freshly dosed layer's, before any co-reactant. A star marks what is bound to the surface, and ·H a molecule or ligand that has taken up a hydrogen.", "rates": {"about": "Rates are by transition-state theory, from each named method's energies on r²SCAN+rVV10's structures, with a value for each temperature. The spread is the range of the methods' logarithms. rev-vdW-DF2 and optB88-vdW are close kin, so their agreement shows little. Gases are ideal, with their translation, rigid rotation, symmetry number and spin. Calculated vibrations are r²SCAN+rVV10's harmonic ones, of the whole molecule and of the surface's light atoms that it engages. A small imaginary one counts as real, and any under 50 cm⁻¹ is raised to that. Vibrations from the clean face are r²SCAN+rVV10's harmonic ones for the same sort of state without the inhibitor, so they leave out any entropy that crowding takes. Estimated vibrations come from a rule of ours, which turns a gas's rigid motions into soft vibrations and is fitted to calculated ones, so their prefactors are only typical ones. On 919 calculated states, most of them outside that fit, it misses the free energy's thermal part by 12% on average (about 13-fold in a rate at 280 °C), and by far more with bulky ligands, so it's shifted to match a like calculated state where there is one. Every site is taken to cover 0.2 nm², to match the calculated one, to ignore its neighbours and to trap each molecule that strikes it while it's empty. Desorption follows from that by detailed balance. “At once” marks a constant over kT/h, about 10¹³ s⁻¹, where this theory fails and no spread is given. A reaction's rate is how fast an unreacted site is converted for good, if that were its only reaction. A product can fall back until its by-product leaves, or until a further step uses it up, which is assumed to take a second. Only the time that a site spends unreacted is counted, so a rate can exceed that step's. A layer's group that leaves as a molecule counts as lost only once it's in the gas. An H atom that splits off an arriving molecule on a metal is assumed not to return. The rate includes the wait for a molecule, so it can't exceed the collisions, and methods that all reach that limit may still differ on the barrier. Tunnelling, other conformers and a weakly bound molecule's free gliding are left out, so the spread isn't the whole error. These are single steps on an ideal face, and not rates of growth.", "celsius": [150, 250, 350], "pressures_Pa": {"precursor": 10, "inhibitor": 100}}, "surfaces": {"CoSi₂(111)": {"is": "bare CoSi₂(111), ending in a Si–Co–Si trilayer", "work_function_eV": {"r²SCAN+rVV10": 5.33}}, "SiO₂": {"is": "amorphous SiO₂ with 4.1 OH per nm²", "note": "This is one patch of 1.5 nm² of one glass, whose sites differ from each other and from other patches'. It has strained small rings, and hollows about 5 Å deep.", "slab's_band_edges_from_the_vacuum_eV": {"r²SCAN+rVV10": {"highest_filled": -8.15, "lowest_empty": -1.93}, "HSE06-D3(BJ)": {"highest_filled": -9.09, "lowest_empty": -1.75}}}}, "precursor_on_the_clean_surfaces": {"CoSi₂(111)": {"cell": "1.10 nm², 81 atoms before the gas, 3×3 k-points and 510 eV", "whole_molecule": {"held_by": "2 bonds between its Cl and the face's Si and 1 bond between its Hf and the face's Si", "shortest_distances_Å": {"its Cl to the face's Si": 2.32, "its Hf to the face's Si": 3.31}, "its_most_stretched_bond": "Hf–Cl, by 10%", "bader_charge_of_the_bound_molecule_e": -0.36, "binding_energy_eV": {"r²SCAN+rVV10": -1.15, "rev-vdW-DF2": -0.79, "optB88-vdW": -0.77, "spread": "0.38 eV (33%)"}, "vibrations": "calculated", "desorption": {"log10_prefactor_per_second_at_250_C": 17.0, "log10_rate_constant_per_second": {"r²SCAN+rVV10": [4.6, 7.0, 8.6], "rev-vdW-DF2": [8.9, 10.5, 11.5], "optB88-vdW": [9.2, 10.7, 11.7], "spread": [4.6, 3.7, 3.1]}}}, "fastest_reaction_by_r²SCAN+rVV10_at_250_C": {"equation": "HfCl₄ → HfCl₃* + Cl*", "doubts": ["Some of these results are doubtful; see the notes after them."], "sort": "scission of its Hf–Cl bond", "lengths_at_its_top_Å": {"Hf–Cl, parting": 2.8}, "bader_charge_of_the_gas's_atoms_at_its_end_e": -0.28, "reaction_energy_eV": {"r²SCAN+rVV10": -1.26, "rev-vdW-DF2": -0.97, "optB88-vdW": -0.97, "spread": "0.29 eV (23%)"}, "vibrations": "calculated and estimated", "log10_prefactor_per_second_at_250_C": 13.1, "notes_on_the_results": {"doubts": ["By r²SCAN+rVV10 at 250 °C its product mostly falls back, so its rate rests on the assumed further step, and would be higher if that is quicker, as when its parts move apart on the metal or one of them desorbs.", "Its top has no imaginary vibration among the atoms that were moved, so it's very flat, or needs more of the face to move.", "One of its bonds parts where no saddle was located, so its saddle is that of another stage."]}}}, "SiO₂": {"cell": "1.45 nm², 101 atoms before the gas, 1×1 k-points and 540 eV", "whole_molecule": {"held_by": "2 bonds between its Hf and the face's O and 2 hydrogen bonds between its Cl and the face's H", "shortest_distances_Å": {"its Hf to the face's O": 2.32, "its Cl to the face's H": 2.36}, "its_most_stretched_bond": "Hf–Cl, by 6%", "bader_charge_of_the_bound_molecule_e": -0.04, "binding_energy_eV": {"r²SCAN+rVV10": -1.32, "rev-vdW-DF2": -1.03, "optB88-vdW": -1.28, "HSE06-D3(BJ)": -1.36, "ωB97M-V": -1.44, "spread": "0.41 eV (31%)"}, "vibrations": "calculated", "desorption": {"log10_prefactor_per_second_at_250_C": 17.4, "log10_rate_constant_per_second": {"r²SCAN+rVV10": [3.0, 5.7, 7.6], "rev-vdW-DF2": [6.4, 8.5, 9.9], "optB88-vdW": [3.5, 6.2, 8.0], "HSE06-D3(BJ)": [2.5, 5.4, 7.3], "ωB97M-V": [1.6, 4.6, 6.7], "spread": [4.8, 3.9, 3.2]}}}, "fastest_reaction_by_r²SCAN+rVV10_at_250_C": {"equation": "O–H* + HfCl₄ → O–HfCl₃* + HCl", "sort": "exchange of its Cl with the face's O–H", "lengths_at_its_top_Å": {"O–H, parting": 1.39, "H–Cl, forming": 1.43, "Hf–O, forming": 2.1}, "reaction_energy_with_the_by_product_in_the_gas_eV": {"r²SCAN+rVV10": -0.56, "rev-vdW-DF2": -0.43, "optB88-vdW": -0.59, "HSE06-D3(BJ)": -0.66, "ωB97M-V": -0.67, "spread": "0.24 eV (43%)"}, "desorption_barrier_of_the_by_product_eV": {"r²SCAN+rVV10": 0.5, "rev-vdW-DF2": 0.4, "optB88-vdW": 0.49, "HSE06-D3(BJ)": 0.43, "ωB97M-V": 0.49, "spread": "0.10 eV (20%)"}, "vibrations": "calculated", "log10_prefactor_per_second_at_250_C": 12.5}}}, "inhibitor_on_the_clean_surfaces": {"CoSi₂(111)": {"cell": "1.10 nm², 81 atoms before the gas, 3×3 k-points and 510 eV", "whole_molecule": {"held_by": "1 bond between its S and the face's Co", "shortest_distances_Å": {"its S to the face's Co": 2.25}, "bader_charge_of_the_bound_molecule_e": 0.08, "binding_energy_eV": {"r²SCAN+rVV10": -1.29, "rev-vdW-DF2": -1.11, "optB88-vdW": -1.11, "spread": "0.18 eV (14%)"}, "vibrations": "calculated", "desorption": {"log10_prefactor_per_second_at_250_C": 17.9, "log10_rate_constant_per_second": {"r²SCAN+rVV10": [3.7, 6.4, 8.2], "rev-vdW-DF2": [5.8, 8.2, 9.7], "optB88-vdW": [5.9, 8.2, 9.7], "spread": [2.2, 1.8, 1.5]}}}, "fastest_reaction_by_r²SCAN+rVV10_at_250_C": {"equation": "BuSH → SBu* + H*, by S–H scission", "sort": "scission of its S–H bond", "lengths_at_its_top_Å": {"S–H, parting": 1.59}, "bader_charge_of_the_gas's_atoms_at_its_end_e": -0.94, "vibrations": "calculated", "log10_prefactor_per_second_at_250_C": 13.3}, "other_reactions": [{"equation": "BuSH → C₄H₈* + HS* + H*, in which further bonds part too", "notes_on_the_results": {"doubts": ["At 250 °C its product mostly falls back.", "Bonds other than its own changed too, and the energies include that."]}}]}, "SiO₂": {"cell": "1.45 nm², 101 atoms before the gas, 1×1 k-points and 540 eV", "whole_molecule": {"held_by": "2 hydrogen bonds between its S and the face's H", "shortest_distances_Å": {"its S to the face's H": 2.17}, "bader_charge_of_the_bound_molecule_e": 0.09, "binding_energy_eV": {"r²SCAN+rVV10": -0.94, "rev-vdW-DF2": -0.9, "optB88-vdW": -1.14, "HSE06-D3(BJ)": -1.03, "ωB97M-V": -0.94, "spread": "0.24 eV (26%)"}, "vibrations": "calculated", "desorption": {"log10_prefactor_per_second_at_250_C": 17.4, "log10_rate_constant_per_second": {"r²SCAN+rVV10": [7.6, 9.5, 10.8], "rev-vdW-DF2": [8.1, 9.9, 11.1], "optB88-vdW": [5.2, 7.5, 9.1], "HSE06-D3(BJ)": [6.5, 8.6, 10.0], "ωB97M-V": [7.6, 9.5, 10.8], "spread": [2.9, 2.4, 2.0]}}}, "fastest_reaction_by_r²SCAN+rVV10_at_250_C": {"equation": "OH* + BuSH → SBu* + H₂O", "sort": "condensation of its S–H with the face's O–H group", "lengths_at_its_top_Å": {"S–H, parting": 1.68, "Si–O, parting": 1.74, "H–O, forming": 1.16, "Si–S, forming": 2.47}, "desorption_barrier_of_the_by_product_eV": {"r²SCAN+rVV10": 0.2, "rev-vdW-DF2": 0.06, "optB88-vdW": 0.13, "HSE06-D3(BJ)": 0.06, "ωB97M-V": 0.17, "spread": "0.14 eV (70%)"}, "vibrations": "calculated", "log10_prefactor_per_second_at_250_C": 11.9}, "other_reactions": [{"equation": "BuSH → SBu* + H*, by S–H scission, opening one of the face's Si–O bonds", "notes_on_the_results": {"doubts": ["At 250 °C its product mostly falls back.", "A path with a saddle 0.12 eV lower was passed over, for its poorer product or its other stages."]}}]}}, "inhibitor_layers": {"CoSi₂(111)": {"form": "a layer of C₄H₉S and H from BuSH, held by S–Si bonds (BuSH → C₄H₉S* + H*)", "molecules_in_the_cell": 4, "molecules_per_nm2": 3.6, "height_Å": 5.9, "bonds_to_the_face": {"S–Co": {"for_each_molecule": 1.0, "mean_Å": 2.32}, "S–Si": {"for_each_molecule": 1.0, "mean_Å": 2.2}}, "share_of_the_face_hidden_from_above": 0.95, "widest_opening_from_above_Å": 1.4, "widest_opening_with_one_missing_Å": 3.3, "energy_of_adding_the_first_eV": {"r²SCAN+rVV10": -2.46, "rev-vdW-DF2": -2.06, "optB88-vdW": -2.02, "spread": "0.44 eV (18%)"}, "loss_by_heat": {"equation": "C₄H₉S* → C₄H₉* + S*", "doubts": ["Some of these results are doubtful; see the notes after them."], "reaction_energy_eV": {"r²SCAN+rVV10": -0.69, "rev-vdW-DF2": -0.73, "optB88-vdW": -0.81, "spread": "0.12 eV (17%)"}, "vibrations": "calculated and estimated", "log10_rate_of_crossing_its_top_per_molecule_per_second": {"r²SCAN+rVV10": [-5.0, -1.4, 1.0], "rev-vdW-DF2": [-2.6, 0.5, 2.6], "optB88-vdW": [-2.0, 1.0, 3.0], "spread": [3.0, 2.4, 2.0]}, "notes_on_the_results": {"doubts": ["In C₄H₉S* → C₄H₉* + S* nothing was followed to the gas. Its products lie where the path ended, which may be far above their lowest places. So the molecule may decompose nearly as fast as it crosses that top.", "The layer is crowded, in that its weakest molecule gains 0.6 eV less than a lone one in r²SCAN+rVV10. Any one molecule's loss can relieve that, so a fast loss may only thin the layer."]}}}, "SiO₂": {"form": "a layer of C₄H₉S from BuSH, held by S–Si bonds, in place of some of the face's OH (BuSH + OH* → C₄H₉S* + H₂O)", "molecules_in_the_cell": 5, "molecules_per_nm2": 3.4, "height_Å": 3.5, "bonds_to_the_face": {"S–Si": {"for_each_molecule": 1.0, "mean_Å": 2.11}}, "share_of_the_face_hidden_from_above": 0.94, "widest_opening_from_above_Å": 1.6, "widest_opening_with_one_missing_Å": 2.4, "face's_protons_left_in_the_cell": {"O–H": 1}, "energy_of_adding_the_first_eV": {"r²SCAN+rVV10": 0.24, "rev-vdW-DF2": 0.19, "optB88-vdW": 0.06, "HSE06-D3(BJ)": 0.06, "ωB97M-V": 0.2, "spread": "0.18 eV (75%)"}, "notes_on_the_results": {"doubts": ["By r²SCAN+rVV10 this form wouldn't be taken up in 100 s at 100 Pa and then stay for a second, between 100 and 300 °C, so the layer may not form.", "At 200 °C, with the inhibitor at 100 Pa and what it gives off at 0.1 Pa, this layer's free energy is about 1.7 eV a cell above that of the clean face, by r²SCAN+rVV10 and a lone molecule's thermal terms. So it would fill only with more of the inhibitor, or less of that gas."]}}}, "precursor_on_a_full_layer": {"CoSi₂(111)": {"note": "These take the layer as given, though r²SCAN+rVV10 doesn't show it to stay at 350 °C.", "cell": "1.10 nm², with 141 atoms in the slab and its layer, 3×3 k-points and a cutoff of 510 eV", "whole_molecule": {"held_by": "no bond or hydrogen bond, going by distances", "shortest_distances_Å": {"its Hf to an inhibitor's H": 3.26}, "height_of_its_Hf_above_the_undisturbed_layer's_highest_heavy_atom_Å": 1.1, "bader_charge_of_the_bound_molecule_e": 0.01, "binding_energy_eV": {"r²SCAN+rVV10": -0.45, "rev-vdW-DF2": -0.37, "optB88-vdW": -0.56, "spread": "0.19 eV (42%)"}, "vibrations": "estimated", "desorption": {"log10_rate_constant_per_second": {"r²SCAN+rVV10": [12.4, "at once", "at once"], "rev-vdW-DF2": ["at once", "at once", "at once"], "optB88-vdW": [11.2, 12.2, 12.9]}}}, "other_reactions": [{"equation": "HfCl₄ → HfCl₃* + Cl*", "doubts": ["Some of these results are doubtful; see the notes after them."], "r²SCAN+rVV10": {"reaction_energy_eV": 0.14}, "notes_on_the_results": {"doubts": ["At 250 °C its product mostly falls back.", "Its saddle wasn't followed down to the reactants and the products."]}}]}, "SiO₂": "It wasn't calculated, since this layer isn't shown to stay at any of these temperatures, by any of the methods."}, "precursor_on_a_layer_with_one_molecule_missing": {"CoSi₂(111)": {"note": "These take the layer as given, though r²SCAN+rVV10 doesn't show it to stay at 350 °C.", "cell": "1.10 nm², with 126 atoms in the slab and its layer, 3×3 k-points and a cutoff of 510 eV", "whole_molecule": {"held_by": "no bond or hydrogen bond, going by distances", "shortest_distances_Å": {"its Hf to an inhibitor's H": 2.84}, "height_of_its_Hf_above_the_undisturbed_layer's_highest_heavy_atom_Å": -0.8, "bader_charge_of_the_bound_molecule_e": -0.03, "binding_energy_eV": {"r²SCAN+rVV10": -0.65, "rev-vdW-DF2": -0.57, "optB88-vdW": -0.83, "spread": "0.26 eV (40%)"}, "vibrations": "estimated", "desorption": {"log10_prefactor_per_second_at_250_C": 16.5, "log10_rate_constant_per_second": {"r²SCAN+rVV10": [10.0, 11.3, 12.1], "rev-vdW-DF2": [11.0, 12.1, 12.8], "optB88-vdW": [8.0, 9.6, 10.7], "spread": [3.0, 2.5, 2.1]}}}, "other_reactions": [{"equation": "[C₄H₉S]* + HfCl₄ → Cl* + [C₄H₉S]HfCl₃, where the inhibitor's group is in square brackets", "r²SCAN+rVV10": {"reaction_energy_with_the_by_product_in_the_gas_eV": 1.22}}]}, "SiO₂": "It wasn't calculated, since this layer isn't shown to stay at any of these temperatures, by any of the methods."}, "comparison": {"about": "These are calculated steps on ideal slabs, and no forecast of whether or where a film grows, even where the methods agree. A rule that we built on such steps called 22 of 50 published cases of selective deposition rightly (44%), where always saying “no selectivity” gets 25. What follows comes from the same states as the rates above. The precursor's uptake is how often an empty site gains it for at least a second. Where the bound molecule stays that long, every collision is assumed to count, less any that a calculated saddle before that state turns back. Otherwise it's the collisions times the chance of its likeliest reaction that leaves its central atom there. It has a range where a product can fall back or carry that atom off, or where the whole molecule, if it ignored its neighbours, would fill most sites but leaves within a second, as the further step that uses that state up takes a second or no time. Where r²SCAN+rVV10 has a by-product leave within that second, its calculated exit is the further step, and gives no range. By our own criterion the inhibitor stays where a lone molecule takes the layer's form within 100 s at 100 Pa, and then can't return to the gas within a second. A form that loses an H to a metal, or an acidic one to a bare metallic nitride's N or a metal's adsorbed O (whose hop to the metal is assumed), stays instead unless it's over 0.2 eV uphill in free energy, with that H adsorbed or gone as H₂ at 0.1 Pa, and always where we lack the H's energy. The layer is then taken to be complete, unless heat removes one of its molecules, or takes one over the top of a scission on a metal (other than a β hydrogen's), within a second, which may only thin it, and the precursor then has no rate. Nor has it where a form that wouldn't last crosses such a top, or loses one of two fragments other than H, sooner than it returns to the gas. Otherwise, where no form stays the surface is taken to be clean, though a few molecules may still break there, and where only another form does, whose layer wasn't calculated, the precursor has no rate. A layer is full by our own cut-off on what a further molecule gains, and a missing molecule's site is as it was before the inhibitor came. Further bonds, cross-links and reactions of a molecule's leftover ligands are left out, and only a few sorts of loss were searched. A form that has given off a by-product is assumed not to return, though on a hydroxylated oxide it might, by taking a neighbouring OH's proton.", "the_inhibitor's_fate": {"CoSi₂(111)": {"r²SCAN+rVV10": ["stays", "stays", "thins or decomposes"], "rev-vdW-DF2": ["stays", "thins or decomposes", "thins or decomposes"], "optB88-vdW": ["stays", "thins or decomposes", "thins or decomposes"]}, "SiO₂": {"r²SCAN+rVV10": ["reacts too slowly to stay", "reacts too slowly to stay", "reacts too slowly to stay"], "rev-vdW-DF2": ["reacts too slowly to stay", "reacts too slowly to stay", "reacts too slowly to stay"], "optB88-vdW": ["reacts too slowly to stay", "reacts too slowly to stay", "reacts too slowly to stay"], "HSE06-D3(BJ)": ["reacts too slowly to stay", "reacts too slowly to stay", "reacts too slowly to stay"], "ωB97M-V": ["reacts too slowly to stay", "reacts too slowly to stay", "reacts too slowly to stay"]}}, "log10_of_the_precursor's_uptake_on_CoSi₂(111)_over_that_on_SiO₂": {"without the inhibitor": {"r²SCAN+rVV10": ["-3.3 to 0.0", "-5.9 to 0.0", "-7.6 to 0.0"], "rev-vdW-DF2": ["-6.7 to 0.1", "-8.3 to 0.4", "-9.0 to 1.0"], "optB88-vdW": ["-6.7 to 0.0", "-8.7 to 0.0", "-9.9 to 0.0"], "spread": [3.4, 2.8, 2.3]}}, "at_250_C": {"the inhibitor": "By r²SCAN+rVV10, on CoSi₂(111) the inhibitor stays, and on SiO₂ it reacts too slowly to stay. On CoSi₂(111) heat breaks up a better-held molecule of the layer in very roughly 10^1 s (C₄H₉S* → C₄H₉* + S*, -0.7 eV), though its fragments may rejoin. What that leaves can differ from the calculated gap. On CoSi₂(111) no rate is given for the layer's loss by H₂O. By rev-vdW-DF2 and optB88-vdW, on CoSi₂(111) it thins or decomposes.", "without the inhibitor": "By r²SCAN+rVV10, on CoSi₂(111) the precursor is taken up by reacting (HfCl₄ → HfCl₃* + Cl*), at about 10^-2 s⁻¹, or at about 10^4 s⁻¹ if that product, which can fall back, is used up at once. On CoSi₂(111) part of that reaction's way has no calculated top, so the rate may be too high. On SiO₂ the precursor is taken up by reacting (O–H* + HfCl₄ → O–HfCl₃* + HCl), at about 10^4 s⁻¹. Its calculated uptake is left undecided between the two by all 3 methods."}}, "run_times": {"about": "Measured hours of all the calculations that this pair draws on, most of which other records share. A card is a GPU.", "programs": ["dft", "dft", "PET-MAD-S 1.6.0", "simple-dftd3 1.7"], "r²SCAN+rVV10": {"core_hours": 930.8}, "rev-vdW-DF2": {"core_hours": 119.32}, "optB88-vdW": {"core_hours": 119.36}, "HSE06-D3(BJ)": {"core_hours": 0.25, "card_hours": 0.11}, "ωB97M-V": {"core_hours": 0.73, "card_hours": 0.2}, "searches, and other runs": {"core_hours": 451.81, "card_hours": 0.2}}}